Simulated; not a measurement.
{"formula": "YMg2Co", "space_group": "P-1", "property": "surface energy and work function", "of": {"face": "(0 1 0)", "termination": "Mg, with MgCo at 0.99 Å beneath it as cut"}, "method": {"name": "r²SCAN on a slab", "program": "dft", "known_error": "In our r²SCAN tests on four faces of Fe and Ni, work functions were 0.25 to 1.0 eV too low, and Fe's mean surface energy matched measurement; other magnets' are untested."}, "notes": ["The slab was started in the crystal's magnetic order, and no other was tried at the face.", "The surface stress is rough: in our test on one face of a metal, it went from 0.8 to 1.9 N/m with the mesh and the thickness.", "The moments are sizes, for each element's outermost atoms, however deep those lie. Each is within a sphere whose radius is about 0.4 of its atom's shortest bond, so a change in that bond at the face changes the value by that alone.", "The cut breaks 16.0 Mg–Mg (2.90 to 3.20 Å), 16.0 Y–Mg (3.43 to 3.52 Å), 5.3 Mg–Co (2.77 Å), 5.3 Y–Co (2.97 Å) and 2.7 Y–Y (3.48 Å) bonds per nm², for the two new faces together.", "The slab is bare and stoichiometric. A learned potential (PET-OMat) chose its cut and starting positions, from which r²SCAN relaxed it. A reconstruction may have been missed, and no other thickness was tried.", "The remaining notes are on the crystal's structure and ground state.", "r²SCAN puts the magnetic metals Cr, Fe and Co too low in energy beside many of their compounds, so one that has been made can seem unstable, most of all where that element is among its competing phases.", "r²SCAN can give a metal moments that are too large, or that the real one lacks, and can choose the wrong order."], "caution": "The crystal's structure or ground state is in some doubt; see the notes after the results.", "structure": {"cell": {"a": 5.309, "b": 5.479, "c": 7.19, "alpha": 68.31, "beta": 78.93, "gamma": 61.78}, "sites": [["Y", "2i", 0.2423, 0.3129, 0.3433], ["Mg", "2i", 0.0854, 0.9299, 0.8113], ["Mg", "2i", 0.4065, 0.2813, 0.8425], ["Co", "2i", 0.2957, 0.7073, 0.4993]], "relaxed_in": "r²SCAN", "starting_structure": "a calculated one from the Alexandria database", "slab": {"atoms": 48, "thickness_A": 13.7, "surface_cell": {"a": 8.08, "b": 9.72, "gamma": 107.4}}}, "values": {"surface_energy_J_per_m2": 1.07, "work_function_eV": 3.78, "tensile_surface_stress_averaged_over_directions_N_per_m": 1.0, "outer_atoms_move_out_from_slab_middle_A": {"Mg": -0.25}, "moment_within_spheres_of_topmost_atoms_μB": {"Co": 1.47}, "their_moment_within_spheres_in_the_crystal_μB": {"Co": 1.29}}, "ground_state": {"method": "r²SCAN", "program": "dft", "energy_above_hull_meV_per_atom": 80, "magnetic_order": "antiferromagnetic"}, "notes_on_the_results": {"notes": ["Another cut of this face gives 1.01 J/m².", "The remaining notes are on the crystal's structure and ground state.", "The crystal's relaxation began in space group C2/c with 8 atoms in the primitive cell, and didn't keep that symmetry.", "Against the structure on which the magnetic orders were first compared, the lowest one's relaxation strains the crystal by up to 1.2% and shifts atoms by up to 0.25 Å."]}, "run_times": {"this_property": ["The learned potential PET-OMat, first guess at the structure, which DFT may not use (16 atoms): 8 s on 4 vCPUs (AMD EPYC).", "The learned potential PET-OMat, screening and relaxations of candidate slabs, 3 runs (at most 96 atoms): from 51 s (1 face) to 6.3 min (15 faces) on 16 vCPUs (AMD EPYC), summing to 8.5 min.", "r²SCAN relaxation in a fixed cell, 4 runs (spin-polarised, cell with vacuum): from 1.8 min (32 atoms, 28 k-points, 5 steps) to 7.6 min (48 atoms, 21 k-points, 5 steps) on 16 vCPUs, summing to 23 min.", "r²SCAN single point, 7 runs (spin-polarised): from 1.9 min (48 atoms, 50 k-points, cell with vacuum) to 6.7 min (48 atoms, 42 k-points, cell with vacuum) on 16 vCPUs, summing to 22 min.", "Together these used 14 vCPU-hours.", "These runs were for 4 cuts of its faces together."]}}